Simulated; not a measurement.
{"formula": "La2Cu2O5", "space_group": "C2/c", "property": "pair of antisites", "of": {"defect": "Cu and La on each other's sites", "ends_as": "another defect, in which an exchanged atom lies far from the site that it was given", "charge": 0}, "method": {"name": "r²SCAN supercell, relaxed in a fixed cell", "program": "dft", "known_error": "It wasn't checked against measurement; in our tests larger cells changed it by up to 0.52 eV, and may change it by more where the two atoms aren't neighbours or leave their sites."}, "notes": ["Two nearby atoms of unlike elements, from among Cu and La, were exchanged in an antiferromagnetic supercell of 216 atoms that repeats every 8.9 Å, and all atoms were relaxed in the fixed cell.", "Only the neutral defect was calculated, though in a crystal with a gap a charged one may cost less.", "An element's sites are numbered in the order in which the structure lists them.", "The remaining notes are on the crystal's structure and ground state.", "A real form can lie above another if it is made at high pressure or temperature. DFT can also misrank two forms, as r²SCAN puts rutile above anatase, and hcp Co above bcc.", "r²SCAN can choose the wrong magnetic order, or give one to a crystal that really has none."], "caution": "Some of these results are doubtful; see the notes after them.", "structure": {"cell": {"a": 13.886, "b": 3.752, "c": 27.433, "beta": 102.6}, "sites": [["La", "8f", 0.1235, 0.2439, 0.4023], ["La", "8f", 0.1371, 0.2768, 0.2683], ["La", "8f", 0.1538, 0.2947, 0.1353], ["Cu", "8f", 0.0069, 0.2288, 0.6806], ["Cu", "8f", 0.0137, 0.2537, 0.5392], ["Cu", "8f", 0.1845, 0.1212, 0.0288], ["O", "4e", 0, 0.7721, 0.25], ["O", "8f", 0.0076, 0.272, 0.1808], ["O", "8f", 0.0119, 0.2415, 0.6098], ["O", "8f", 0.0406, 0.245, 0.035], ["O", "8f", 0.1726, 0.2767, 0.9618], ["O", "8f", 0.1716, 0.1962, 0.8378], ["O", "8f", 0.1874, 0.2095, 0.7084], ["O", "8f", 0.2029, 0.1868, 0.5863]], "relaxed_in": "r²SCAN", "starting_structure": "a calculated one from the Materials Project"}, "values": {"energy_to_exchange_two_nearby_atoms_eV": 1.6}, "ground_state": {"method": "r²SCAN", "program": "dft", "energy_above_hull_meV_per_atom": 33, "magnetic_order": "antiferromagnetic"}, "notes_on_the_results": {"notes": ["Those differ slightly, which adds to the error of any difference between the runs, and can by itself fail a check.", "The cheapest pair that stays exchanged is Cu3–La3 (3.11 Å), whose exchange takes 1.60 eV.", "The exchanged Cu ends 1.1 Å from the site that it was given, so the energy is that of what the swap turns into, and not of a plain pair of antisites. The distances that shorten by 0.4 Å or more, to under 3.6 Å, are 1 Cu–La from 3.71 to 2.92 Å, 1 La–O from 3.02 to 2.36 Å, 2 La–O from 3.14 to 2.56 Å, 1 Cu–O from 2.38 to 1.90 Å, 2 Cu–La from 3.95 to 3.27 Å, 1 Cu–O from 2.61 to 1.94 Å and 9 more, which may include new bonds. In all, 1 Cu, 1 La and 2 O move by 0.6 to 1.1 Å.", "The exchanged atoms' moments: Cu +0.5 μB, against −0.6 on its own site. Each is counted in a sphere whose size follows the atom's shortest bond, so part of a change can come from that. It has a net moment of 2.00 μB. The crystal's gap in r²SCAN is 0.71 eV, and the swap leaves 2.0 empty states in it, about 0.5 eV above the valence band.", "The swap is set against the supercell relaxed without it, which lies 0.03 eV above the undistorted crystal. A learned potential (PET-OMat) gave DFT its first guesses. It also pushed the atoms around this pair to look for other minima, and the lowest that it reached in that way was a second starting structure for DFT. Also relaxed: another Cu3–La3 (3.11 Å) from a pushed guess, 0.12 eV higher; another Cu3–La3 (3.11 Å) from its first guess, 0.26 eV higher; Cu3–La1 (3.65 Å), 0.33 eV higher; another Cu3–La1 (3.65 Å), 0.64 eV higher; Cu3–La1 (3.24 Å), 0.68 eV higher; Cu2–La1 (3.33 Å), 1.00 eV higher; Cu3–La2 (6.77 Å), 1.21 eV higher; another Cu3–La2 (6.77 Å), 1.28 eV higher; Cu1–La1 (3.25 Å), 2.67 eV higher; Cu1–La2 (3.26 Å), 2.72 eV higher; another Cu1–La2 (3.26 Å), 2.99 eV higher; a third Cu1–La2 (3.26 Å), 3.26 eV higher; and 1 more. The calculation didn't finish for Cu2–La2 (6.46 Å), Cu3–La2 (7.45 Å), a second starting structure for Cu3–La3 (3.11 Å) and a second starting structure for Cu3–La1 (3.24 Å), which might be lower. Another Cu1–La1 (3.25 Å) doesn't count, since on relaxing one of the two atoms goes back to its own site. Further pairs were relaxed only with that potential, which puts another Cu3–La2 (7.45 Å), Cu3–La2 (5.72 Å), another Cu3–La1 (3.24 Å) and 36 more higher, though it can misrank them.", "The remaining notes are on the crystal's structure and ground state.", "Another structure of this formula, a measured one (COD 2005541) in space group Pbam, lies 18 meV per atom below the crystal.", "Without a U, the gap in r²SCAN of a compound with moments on an open d shell can be several times too narrow."]}, "run_times": {"this_property": ["Choice of a supercell: 1 s on 16 vCPUs (AMD EPYC).", "The learned potential PET-OMat, relaxations of a supercell with an antisite pair (216 atoms, 55 defect positions): 16 min on 16 vCPUs (AMD EPYC).", "r²SCAN relaxation in a fixed cell, 20 runs (216 atoms, 6 k-points, spin-polarised): from 7.1 min (2 steps) to 62 min (37 steps) on 16 vCPUs (AMD EPYC), summing to 7.4 h.", "r²SCAN single point, 40 runs (spin-polarised): from 57 s (108 atoms, 12 k-points) to 16 min (216 atoms, 18 k-points) on 16 vCPUs (AMD EPYC), summing to 5.3 h.", "r²SCAN single point (216 atoms, 6 k-points, spin-polarised): 2.9 h on 16 vCPUs (AMD EPYC).", "r²SCAN relaxation in a fixed cell, unfinished, 4 runs (216 atoms, 6 k-points, spin-polarised): 8.5 h each on 16 vCPUs (AMD EPYC), summing to 34 h.", "Together these used 800 vCPU-hours.", "Its runs, timed or not, include those on the perfect crystal."]}}